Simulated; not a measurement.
{"formula": "TaNb6Mo5", "space_group": "Cmmm", "property": "electric field gradients and quadrupole couplings", "method": {"name": "r²SCAN", "program": "dft", "known_error": "In our tests on 74 crystals, 83 quadrupole couplings of various elements lay typically 10% from the measured ones, and within 25% four times in five, though small ones can be far off."}, "notes": ["The gradients are for atoms at rest. Vzz is the tensor's principal value of largest size. A coupling is the size of eQVzz/h, for the isotope's tabulated quadrupole moment Q (Stone, IAEA, INDC(NDS)-0833, 2021). A site's number counts its element's sites in the structure's order.", "Spin–orbit coupling is left out, which can move the gradients at and beside Ta. In our tests it moved some heavy elements' by next to nothing, and Bi's in Bi₂Se₃ by over half."], "caution": "Some of these results are doubtful; see the notes after them.", "structure": {"cell": {"a": 4.571, "b": 13.674, "c": 6.482}, "sites": [["Ta", "2a", 0, 0, 0], ["Nb", "4l", 0, 0.5, 0.2542], ["Nb", "8n", 0, 0.1689, 0.2525], ["Mo", "2d", 0, 0, 0.5], ["Mo", "4i", 0, 0.3351, 0], ["Mo", "4j", 0, 0.3328, 0.5]], "relaxed_in": "r²SCAN", "starting_structure": "a calculated one from the Alexandria database"}, "values": {"sites": {"Ta": {"Vzz_1e21_V_per_m2": null}, "Nb1": {"Vzz_1e21_V_per_m2": 1.11, "asymmetry": 0.11, "Vzz_axis": "along a", "isotope": "93Nb", "quadrupole_coupling_size_MHz": 8.62, "highest_NQR_line_MHz": 1.44}, "Nb2": {"Vzz_1e21_V_per_m2": -0.73, "asymmetry": 0.91, "Vzz_axis": "along a", "isotope": "93Nb", "quadrupole_coupling_size_MHz": 5.62, "highest_NQR_line_MHz": 0.871}, "Mo1": {"Vzz_1e21_V_per_m2": null}, "Mo2": {"Vzz_1e21_V_per_m2": null}, "Mo3": {"Vzz_1e21_V_per_m2": null}}}, "ground_state": {"method": "r²SCAN", "program": "dft", "energy_above_hull_meV_per_atom": 28, "magnetic_order": "none"}, "notes_on_the_results": {"notes": ["In 10²¹ V/m², Vzz comes out as +1.9 (asymmetry 0.41) at Ta, −1.1 (asymmetry 0.38) at Mo1, +0.86 (asymmetry 0.50) at Mo2 and −0.27 (asymmetry 0.18) at Mo3. That isn't given as a value, since it changes much with the k-points.", "At Nb1, a coarser mesh of k-points changes the gradient by 13%.", "At Nb2, a coarser mesh of k-points changes the gradient by 12%.", "By Löwdin's projections, Nb1's d orbitals hold 4.32 electrons, and dxy + dx²−y² − (dxz + dyz)/2 − dz² is −0.05, with z along the axis of Vzz; Nb2's d orbitals hold 4.28 electrons, and dxy + dx²−y² − (dxz + dyz)/2 − dz² is +0.02, with z along the axis of Vzz. These counts move charge from anions to cations, so they compare only between sites with like neighbours, and to about 0.03 electron. A positive imbalance makes Vzz more positive, but uneven p orbitals, which aren't counted, often outweigh it.", "Where the asymmetry is near 1, Vzz's sign and axis say little."]}, "run_times": {"this_property": ["r²SCAN single point with electric field gradients (12 atoms, 900 k-points): 14 s on 16 vCPUs (AMD EPYC).", "r²SCAN single point with electric field gradients (12 atoms, 432 k-points): 23 s on 4 vCPUs (AMD EPYC).", "r²SCAN single point (12 atoms, 432 k-points): 35 s on 4 vCPUs (AMD EPYC).", "Together these used 7.6 vCPU-minutes."]}}